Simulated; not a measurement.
{"formula": "CaZr(BO3)2", "space_group": "R-3", "property": "phonon spectrum", "method": {"name": "harmonic phonons by finite displacements in r²SCAN", "program": "The DFT code for the forces and phonopy 4.13 for the interpolation, with our own scripts for the force constants and sums", "known_error": "In our tests of r²SCAN on insulators without moments, the highest optical frequency at Γ, without any longitudinal shift, was typically 1.3% from the measured one (91 crystals) and the entropy at 298 K 1.2% (62), with nine in ten within about 6 and 4%, but one soft polar mode was 30% too low."}, "notes": ["The force constants are from frozen waves at 8 distinct wavevectors, on a superlattice that is at least 15 Å across.", "The LO–TO splitting is from Born charges and ε∞ found by perturbation theory with r²SCAN.", "The optical frequencies at Γ are without the shift of the longitudinal modes.", "The sums over the modes are given whether or not the crystal survives to each temperature, and leave out anharmonicity and thermal expansion.", "An instability between the calculated wavevectors could be missed, as could a weak one to a uniform strain.", "The Debye temperature is that of a Debye spectrum with the same mean frequency, and can lie far from the usual one, which rests on the sound waves.", "The dispersion's lines are in the reciprocal axes of the conventional cell, and run from Γ up to the wave that doubles the primitive cell. A point with * is interpolated, which is least sure for the lowest branches, and can make a real mode imaginary. At ζ = 0 the longitudinal modes have their shift for that direction.", "Wavevectors q are in the reciprocal axes of the conventional cell.", "The remaining notes are on the crystal's structure and ground state.", "The gap in r²SCAN is typically 20 to 30% too narrow, by our tests."], "values": {"has_imaginary_modes": false, "highest_frequency_cm-1": 1392, "optical_frequencies_at_gamma_cm-1": [157, 157, 176, 205, 205, 227, 227, 260, 275, 315, 315, 362, 384, 384, 441, 617, 617, 632, 632, 712, 740, 953, 971, 1215, 1215, 1239, 1239], "highest_longitudinal_frequency_at_gamma_cm-1": 1392, "frequencies_at_zone_boundary_cm-1": {"q = (0, 1/2, 1)": [70, 116, 123, 156, 171, 188, 210, 215, 227, 258, 270, 277, 342, 348, 361, 370, 389, 421, 598, 618, 624, 664, 723, 727, 959, 962, 1237, 1241, 1250, 1363], "q = (0, 0, 3/2)": [85, 85, 138, 138, 143, 214, 214, 218, 218, 231, 242, 254, 342, 342, 362, 362, 447, 451, 619, 619, 631, 631, 755, 764, 959, 974, 1224, 1224, 1230, 1230], "q = (1/2, 0, 1/2)": [94, 136, 145, 178, 183, 194, 195, 206, 225, 242, 263, 271, 343, 349, 352, 356, 387, 425, 605, 612, 633, 660, 722, 727, 956, 963, 1238, 1240, 1268, 1361]}, "dispersion_cm-1": {"(ζ, 0, 0)": {"ζ = 0": [0, 0, 0, 157, 167, 176, 205, 205, 227, 239, 260, 275, 315, 362, 384, 384, 441, 450, 617, 632, 632, 640, 712, 740, 953, 971, 1215, 1239, 1239, 1392], "ζ = 3/4": [82, 89, 122, 166, 169, 186, 210, 216, 220, 250, 256, 273, 340, 354, 362, 369, 403, 434, 611, 622, 631, 647, 732, 741, 957, 964, 1231, 1234, 1253, 1314], "ζ = 3/2": [70, 116, 123, 156, 171, 188, 210, 215, 227, 258, 270, 277, 342, 348, 361, 370, 389, 421, 598, 618, 624, 664, 723, 727, 959, 962, 1237, 1241, 1250, 1363]}, "(ζ, ζ, 0)": {"ζ = 0": [0, 0, 0, 157, 167, 176, 205, 205, 227, 239, 260, 275, 315, 362, 384, 384, 441, 450, 617, 632, 632, 640, 712, 740, 953, 971, 1215, 1239, 1239, 1392], "ζ = 1/3*": [105, 132, 137, 172, 174, 184, 210, 214, 245, 250, 264, 265, 329, 355, 359, 370, 371, 414, 605, 618, 627, 659, 724, 724, 958, 959, 1238, 1245, 1266, 1361], "ζ = 1/2": [70, 116, 123, 156, 171, 188, 210, 215, 227, 258, 270, 277, 342, 348, 361, 370, 389, 421, 598, 618, 624, 664, 723, 727, 959, 962, 1237, 1241, 1250, 1363]}, "(0, 0, ζ)": {"ζ = 0": [0, 0, 0, 157, 157, 205, 205, 212, 227, 227, 260, 292, 315, 315, 384, 384, 441, 459, 617, 617, 632, 632, 740, 776, 962, 971, 1215, 1215, 1239, 1239], "ζ = 3/4*": [52, 52, 94, 150, 150, 207, 207, 224, 226, 226, 250, 276, 325, 325, 377, 377, 443, 455, 619, 619, 631, 631, 745, 772, 960, 972, 1217, 1217, 1236, 1236], "ζ = 3/2": [85, 85, 138, 138, 143, 214, 214, 218, 218, 231, 242, 254, 342, 342, 362, 362, 447, 451, 619, 619, 631, 631, 755, 764, 959, 974, 1224, 1224, 1230, 1230]}}, "density_of_states": {"bin_width_cm-1": 100, "percent_of_modes": [4, 17, 19, 15, 5, 0, 13, 7, 0, 7, 0, 0, 10, 3]}, "mean_frequency_cm-1": 516, "mean_frequency_by_element_cm-1": {"Ca": 203, "Zr": 217, "B": 894, "O": 492}, "debye_temperature_of_the_mean_frequency_K": 990, "widest_gap_cm-1": 241, "branch_groups": [{"branches": 12, "range_cm-1": [0, 292], "kinetic_energy_percent": {"O": 52, "Ca": 24, "Zr": 19}}, {"branches": 6, "range_cm-1": [315, 459], "kinetic_energy_percent": {"O": 76, "Zr": 12}}, {"branches": 4, "range_cm-1": [598, 664], "kinetic_energy_percent": {"O": 90}}, {"branches": 2, "range_cm-1": [712, 776], "kinetic_energy_percent": {"B": 72, "O": 28}}, {"branches": 2, "range_cm-1": [953, 974], "kinetic_energy_percent": {"O": 99}}, {"branches": 4, "range_cm-1": [1215, 1392], "kinetic_energy_percent": {"B": 74, "O": 26}}], "zero_point_energy_meV_per_atom": 95.9, "vibrational_free_energy_meV_per_atom": {"50 K": 96, "100 K": 95, "200 K": 88, "298 K": 75, "600 K": 4, "1000 K": -140}, "vibrational_entropy_J_per_K_mol_atoms": {"50 K": 0.7, "100 K": 3.4, "200 K": 9.9, "298 K": 15.6, "600 K": 28.7, "1000 K": 40.2}, "isochoric_heat_capacity_J_per_K_mol_atoms": {"50 K": 1.9, "100 K": 6.3, "200 K": 12.4, "298 K": 16.0, "600 K": 21.2, "1000 K": 23.4}, "isochoric_specific_heat_at_298_K_J_per_g_K": 0.643, "mean_on_site_force_constant_N_per_m": {"Ca": 113, "Zr": 358, "B": 612, "O": 321}, "rms_displacement_along_one_axis_at_298_K_Å": {"Ca": 0.085, "Zr": 0.068, "B": 0.076, "O": 0.088}, "rms_displacement_along_one_axis_at_0_K_Å": {"Ca": 0.049, "Zr": 0.035, "B": 0.052, "O": 0.057}, "rms_displacement_by_axis_at_298_K_Å": {"Ca": {"c": 0.081, "perpendicular to c": 0.087}, "Zr": {"c": 0.073, "perpendicular to c": 0.066}, "B": {"c": 0.083, "perpendicular to c": 0.072}, "O": {"c": 0.1, "perpendicular to c": 0.082}}}, "structure": {"cell": {"a": 4.938, "c": 16.123}, "sites": [["Ca", "3a", 0, 0, 0], ["Zr", "3b", 0, 0, 0.5], ["B", "6c", 0, 0, 0.2436], ["O", "18f", 0.0331, 0.2937, 0.2441]], "relaxed_in": "r²SCAN", "starting_structure": "a calculated one, made by putting other elements into a structure from the Materials Project or the Crystallography Open Database and relaxing it with the learned potential PET-OMat"}, "ground_state": {"method": "r²SCAN", "program": "dft", "energy_above_hull_meV_per_atom": 9, "magnetic_order": "none"}, "notes_on_the_results": {"notes": ["The zone's boundary is listed only where a wave doubles the cell. The softest mode there has 38% of its kinetic energy on Zr, 30% on Ca and 29% on O, and moves the atoms mostly perpendicular to c. Ca moves furthest."]}, "run_times": {"this_property": ["r²SCAN single point, 51 runs: from 6 s (10 atoms, 128 k-points) to 26 s (20 atoms, 64 k-points) on 4 vCPUs (AMD EPYC), summing to 16 min.", "r²SCAN single point, 60 runs (40 atoms, 32 k-points): 11 to 18 s each on 16 vCPUs, summing to 15 min.", "r²SCAN DFPT permittivity and Born charges with their ground state (10 atoms, 98 k-points, further k-points of its own for the field's response): 6 s on 16 vCPUs (AMD EPYC).", "phonopy, phonon spectrum and thermal properties from given force constants (10 atoms): 5 s on 4 vCPUs (AMD EPYC).", "phonopy, phonon density of states from given force constants (10 atoms): 3 s on 4 vCPUs (AMD EPYC).", "phonopy, phonon dispersion from given force constants (10 atoms): 2 s on 4 vCPUs (AMD EPYC).", "Together these used 5.0 vCPU-hours."]}}